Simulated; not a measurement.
{"formula": "Al2Te3", "space_group": "R3", "property": "effective masses", "method": {"name": "r²SCAN+rVV10 without spin–orbit coupling or phonons, as the bare bands' conductivity masses, averaged over each edge's carriers at 300 K", "program": "The DFT code and BoltzTraP2 26.3.1", "known_error": "In our tests against HSE06 with spin–orbit coupling, r²SCAN's mean masses were 8% off for the electrons of 12 semiconductors and 13% off for the holes of nine, which were mostly too light."}, "notes": ["A carrier's mass is the harmonic mean over directions.", "The distance to the next band is the least at one k-point, among the states within 0.1 eV of the edge.", "Spin–orbit coupling on its heavy atoms can change the masses markedly.", "Spin–orbit coupling splits a degenerate valence top, and can make the holes' density-of-states mass lighter.", "Coordinates of k are in the reciprocal axes of the conventional cell.", "The remaining notes are on the crystal's structure and ground state.", "Without spin–orbit coupling, a narrow gap in r²SCAN+rVV10 of a compound of Sb, Te, Hg or Tl can be too wide as well as too narrow.", "With spin–orbit coupling a gap in r²SCAN+rVV10 is usually too narrow, so it needn't be nearer the real one than the gap without."], "caution": "The crystal's structure or ground state is in some doubt; see the notes after the results.", "values": {"electron_mass_mₑ": 0.33, "electron_masses_by_direction_mₑ": {"in the ab plane": 0.29, "along c": 0.45}, "electron_density_of_states_mass_mₑ": 1.3, "effective_density_of_conduction_states_at_300_K_per_cm3": 3.5e+19, "conduction_bottom_at": "near k = (0.43, 0.14, 0)", "distance_to_the_next_conduction_band_eV": 0.4, "hole_mass_mₑ": 1.5, "hole_masses_by_direction_mₑ": {"in the ab plane": 1.1, "along c": 6.6}, "hole_density_of_states_mass_mₑ": 3.4, "effective_density_of_valence_states_at_300_K_per_cm3": 1.5e+20, "valence_top_at": "Γ", "distance_to_the_next_valence_band_eV": 0.0}, "structure": {"cell": {"a": 7.24, "c": 20.898}, "sites": [["Al", "3a", 0, 0, 0], ["Al", "9b", -0.0093, 0.3227, 0.4692], ["Te", "3a", 0, 0, 0.1942], ["Te", "3a", 0, 0, 0.5295], ["Te", "3a", 0, 0, 0.8596], ["Te", "9b", 0.0206, 0.3362, 0.3492]], "relaxed_in": "r²SCAN+rVV10", "starting_structure": "a calculated one from the Materials Project"}, "ground_state": {"method": "r²SCAN+rVV10", "program": "dft", "energy_above_hull_meV_per_atom": 60, "magnetic_order": "none"}, "notes_on_the_results": {"notes": ["Two bands meet at the valence top, to within 5 meV.", "The remaining notes are on the crystal's structure and ground state.", "The crystal's relaxation moved far from the starting structure.", "The crystal's strongest bonds, judged by their lengths, formed layers before its relaxation, and now form a three-dimensional network.", "The crystal lies 60 meV per atom above another structure of this formula, one from the Materials Project in space group P2_1/c."]}, "run_times": {"this_property": ["r²SCAN+rVV10 single point with band energies, 2 runs (10 atoms, 50 k-points): 11 s (bands at 2 k-points) and 36 s (bands at 35 k-points) on 4 vCPUs (Intel Xeon).", "r²SCAN+rVV10 single point with band energies, 5 runs (10 atoms, 50 k-points): from 17 s (bands at 268 k-points) to 49 s (bands at 248 k-points) on 16 vCPUs (Intel Xeon), summing to 3.0 min.", "BoltzTraP2, band interpolation and Boltzmann transport (10 atoms, 4 bands, 782 irreducible k-points): 23 s on 4 vCPUs (Intel Xeon).", "Together these used 52 vCPU-minutes."]}}